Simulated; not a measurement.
{"formula": "Ca2SnRuO6", "space_group": "P2_1/c", "property": "orbital make-up of the electronic states", "method": {"name": "r²SCAN, with Löwdin's projections of the states", "program": "our DFT code", "known_error": "In our tests on 61 crystals, our DFT code and VASP agreed within 0.05 eV on a centre and 1 point on a share nine times in ten, but another choice of orbitals often changes a share by 10 to 60% of itself, and typically moves a centre by 0.1 eV, or by 0.3 for an early metal's d and 0.7 for a metal's p."}, "notes": ["Our DFT code projects the states on free atoms' orbitals, made orthogonal by Löwdin's method, and our own script averages over energy, so counts and shares are approximate.", "A shell's centre is the mean energy of the middle 80% of its filled states, over all its element's atoms, and its marks are the means around their 10% and 90% points. Its count includes its share of the bonds, so a formally empty shell has one too.", "What a shell has below the lowest energy that is counted, as in the 2s bands of N, O and F, is left out, so its count can be short.", "Energies are from the valence-band top, and states are counted down to −12 eV, or −17 for Sn 5s. A shell may have gaps between its marks, so its centre is a mean and needn't be a level. Weight in a distant band can pull a mark far out, and the centre too.", "The shares of the highest filled and the lowest empty state are means over any states that are degenerate with them. Those within 0.3 eV can differ, since a flatter band nearby can outweigh that state.", "The rest of the states lies in shells that aren't named, such as most elements' outer s, or in no orbital, as between the atoms. Most metals' empty p shells aren't projected on, so their neighbours' counts and shares take in part of that weight.", "The empty d shell of Ca is projected on for the shares, and not for the counts.", "The d shell of Ca is wide enough to take in part of the neighbours' states, so its weight in the filled states can be too high.", "These states are calculated without spin–orbit coupling, which would split Sn 5p.", "The remaining notes are on the crystal's structure and ground state.", "The magnetic orders were compared without spin–orbit coupling, which is strong on Ru, and can change which is lowest.", "r²SCAN can choose the wrong magnetic order, or give one to a crystal that really has none."], "caution": "The crystal's structure or ground state is in some doubt; see the notes after the results.", "values": {"filled_shells": {"Sn 5s": {"electrons_per_atom": 0.6, "centre_eV": -8.29, "lower_mark_eV": -8.8, "upper_mark_eV": -4.3}, "Sn 5p": {"electrons_per_atom": 0.9, "centre_eV": -5.76, "lower_mark_eV": -6.9, "upper_mark_eV": -3.1}, "Ru 4d": {"electrons_per_atom": 5.9, "centre_eV": -3.77, "lower_mark_eV": -6.7, "upper_mark_eV": -0.3}, "O 2p": {"electrons_per_atom": 5.1, "centre_eV": -3.9, "lower_mark_eV": -6.5, "upper_mark_eV": -2.2}}, "shares_within_0.3_eV_of_the_valence_band_top_percent": {"Ru 4d": 65, "O 2p": 28, "Ca 3d": 2, "Sn 5s": 1, "Sn 5p": 1, "the rest": 3}, "shares_within_0.3_eV_of_the_conduction_band_bottom_percent": {"Ru 4d": 69, "O 2p": 24, "Ca 3d": 2, "Sn 5p": 1, "Sn 5s": 1, "the rest": 3}, "shares_of_the_highest_filled_state_percent": {"Ru 4d": 64, "O 2p": 31, "Ca 3d": 1, "Sn 5p": 1, "Sn 5s": 1, "the rest": 2}, "shares_of_the_lowest_empty_state_percent": {"Ru 4d": 66, "O 2p": 22, "Sn 5s": 6, "Ca 3d": 1, "the rest": 5}}, "structure": {"cell": {"a": 5.424, "b": 5.639, "c": 9.441, "beta": 124.23}, "sites": [["Ca", "4e", 0.2655, 0.0562, 0.7504], ["Sn", "2a", 0, 0, 0], ["Ru", "2d", 0.5, 0, 0.5], ["O", "4e", 0.1494, 0.0385, 0.2521], ["O", "4e", 0.2583, 0.6965, 0.0499], ["O", "4e", 0.3586, 0.2035, 0.0559]], "relaxed_in": "r²SCAN", "starting_structure": "a calculated one from the Alexandria database"}, "ground_state": {"method": "r²SCAN", "program": "our DFT code", "energy_above_hull_meV_per_atom": 39, "magnetic_order": "antiferromagnetic"}, "notes_on_the_results": {"notes": ["The remaining notes are on the crystal's structure and ground state.", "Without a U, the gap in r²SCAN of a compound with moments on an open d shell can be several times too narrow."]}, "run_times": {"this_property": ["Our DFT code, r²SCAN single point with density of states, 2 runs (20 atoms, 120 k-points, 700-point k-mesh for the density of states, spin-polarised): 1.8 to 1.9 min each on 16 vCPUs (AMD EPYC).", "Of these, the runs added for the analysis of the shells (methods run: r²SCAN) used 29 vCPU-minutes.", "Of these, the runs added for the analysis of the band edges (methods run: r²SCAN) used 30 vCPU-minutes.", "A calculation may also rest on runs that weren't added for it."]}}